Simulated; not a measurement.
{"reaction": "AlCl → Al + Cl", "what": "Loss of Cl from aluminium monochloride as a radical, in the gas", "about": "Each species is calculated as one uncharged molecule in vacuum, in its lowest form found, whatever its form in a real solid, liquid or vapour. Molecules are chosen to fill series, and some have never been made.", "series": ["Loss of Cl from MCl as a radical, in the gas", "Loss of X from AlX as a radical, in the gas", "Loss of Cl from AlClₙ as a radical, in the gas"], "method": {"program": "The DFT code, in Gaussian basis sets, with all electrons and scalar relativity (X2C).", "structures": "Shapes, conformers and spins were searched with the learned potential OrbMol-v2. The lowest few of each spin were then relaxed in PBE0-D3(BJ), which also gave the harmonic vibrations. That used x2c-TZVPPall on C and H, and the energies' basis on other atoms.", "energies": "Single points on those structures, each with a search for lower electronic states, in x2c-TZVPPall (quadruple zeta from K on) with added diffuse functions, and with no counterpoise correction. Open shells are unrestricted, and so is a singlet where that lowers it. Each species has the spin that is lowest in ωB97M-V, which is the main method. ωB97M(2) is a double hybrid.", "CCSD(T)": "On restricted Hartree–Fock orbitals, in x2c-TZVPPall, plus MP2's change on going to x2c-QZVPPall with added diffuse functions. Hf to Hg instead have cc-pwCVTZ-PP and cc-pwCVQZ-PP, with core potentials. The valence is correlated, with any shells just under it, and the rest is frozen. It isn't extrapolated to a complete basis.", "thermal_terms": "An ideal gas at 1 bar, of rigid rotors with PBE0-D3(BJ)'s unscaled harmonic vibrations. The entropy of modes under about 100 cm⁻¹ is damped by Grimme's formula. Only one conformer counts, so entropies and free energies of floppy molecules are rough. All the methods share these terms, and the spin–orbit shift.", "charges_and_bond_orders": "Intrinsic charges and spin populations come from the DFT code's own form of intrinsic atomic orbitals, and bond orders are Wiberg–Mayer indices in similar orbitals.", "spin_orbit_coupling": "Only degenerate radicals' first-order lowering is counted, from their PBE0 orbitals, or for a free atom from the DFT code's built-in PBE atom."}, "check_against_measurements": "This reaction counts as unchecked, as the check had too few cases like it. On 36 measured main-group bond enthalpies (nearly all to H, halogens or alkyls, and none of them to Ga or In), ωB97M-V is off by a mean of 10 kJ/mol (3.1%), and passes the marks that were set beforehand.", "check_of_the_search": "Of 139 random reactions that were searched again, with 2.5 times the effort and other random starts, 0 of 263 species and 2 of 32 saddles came out over 4 kJ/mol lower. The largest fall in a barrier was 41 kJ/mol (13%). The reaction enthalpies moved by a mean of 0.1 kJ/mol (0.04%). That leaves out 1 whose repeat hadn't ended.", "products_less_reactants": {"enthalpy_at_298_K_kJ_per_mol": {"ωB97M-V": 516.8, "PBE0-D3(BJ)": 497.5, "r²SCAN-D4": 501.5, "ωB97M(2)": 508.2, "CCSD(T)": 496.8}, "agreement": "The 5 values agree on its sign. They span 20 kJ/mol, or 4% of ωB97M-V's.", "its_parts_kJ_per_mol": {"ωB97M-V electronic energy": 520.3, "spin–orbit shift": -4.6, "PBE0-D3(BJ) zero-point energy": -2.8, "heating to 298 K": 3.9}, "PBE0-D3(BJ)_entropy_at_298_K_J_per_mol_K": 102, "ωB97M-V_Gibbs_energy_at_1_bar_kJ_per_mol": {"298 K": 486, "500 K": 465, "700 K": 444}, "D3(BJ)_dispersion's_part_of_PBE0's_value_kJ_per_mol": 3.4}, "the_broken_bond_in_PBE0-D3(BJ)": {"ligand": "Cl", "distances_Å": {"Al–Cl": 2.147}, "bond_order": 1.04, "relaxed_force_constant_N_per_m": 198, "ligand's_intrinsic_charge_e": -0.4, "ligand's_Bader_charge_e": -0.85, "electronic_energy_to_part_the_unrelaxed_fragments_kJ_per_mol": 500, "their_relaxation_afterwards_kJ_per_mol": {"the rest": 0, "the ligand": 0}}, "ceilings_on_the_rate": {"method": "A rough ceiling, as no path was searched: the equilibrium constant, times the rate at which the two products would rejoin if every collision of hard spheres 5 Å across did so, and at most kT/h. A barrier to rejoining, a change of spin or the need to line up makes the real rate lower, perhaps by powers of ten. It's the forward rate alone, in the high-pressure limit, so a small molecule at a reactor's pressure can be far slower, and a surface far faster. The rates aren't checked against measurements, and an error of 10 kJ/mol changes one 8-fold at 300 °C. The methods share their entropies, whose error can be tenfold too, and isn't in the spread.", "200 °C": {"log10_of_the_rate_per_s": {"ωB97M-V": -41.7, "PBE0-D3(BJ)": -39.6, "r²SCAN-D4": -40.0, "ωB97M(2)": -40.8, "CCSD(T)": -39.5}, "spread_across_methods_in_powers_of_ten": 2.2, "in_ωB97M-V": {"set_by": "the products' parting", "ΔH_kJ_per_mol": 518, "log10_of_the_prefactor_of_exp(−ΔH/RT)_per_s": 15.5}}, "300 °C": {"log10_of_the_rate_per_s": {"ωB97M-V": -31.8, "PBE0-D3(BJ)": -30.0, "r²SCAN-D4": -30.4, "ωB97M(2)": -31.0, "CCSD(T)": -30.0}, "spread_across_methods_in_powers_of_ten": 1.8, "in_ωB97M-V": {"set_by": "the products' parting", "ΔH_kJ_per_mol": 519, "log10_of_the_prefactor_of_exp(−ΔH/RT)_per_s": 15.5}}, "400 °C": {"log10_of_the_rate_per_s": {"ωB97M-V": -24.8, "PBE0-D3(BJ)": -23.3, "r²SCAN-D4": -23.6, "ωB97M(2)": -24.1, "CCSD(T)": -23.2}, "spread_across_methods_in_powers_of_ten": 1.5, "in_ωB97M-V": {"set_by": "the products' parting", "ΔH_kJ_per_mol": 520, "log10_of_the_prefactor_of_exp(−ΔH/RT)_per_s": 15.5}}}, "species": [{"species": "AlCl", "name": "aluminium monochloride", "formula": "AlCl", "spin": "singlet", "spins_tried": ["singlet", "triplet"], "starts_relaxed": {"by the learned potential": 14, "by DFT, until clearly higher": 2}, "in_PBE0-D3(BJ)": {"bonds_to_the_centre": [{"ligand": "Cl", "count": 1, "distances_Å": {"Al–Cl": 2.147}, "bond_order": 1.04, "relaxed_force_constant_N_per_m": 198, "ligand's_intrinsic_charge_e": -0.4}], "centre's_charge_e": {"intrinsic": 0.4, "Bader": 0.85}, "dipole_moment_D": 1.59, "highest_filled_level_eV": -7.03, "orbital_gap_eV": 5.34, "zero_point_energy_kJ_per_mol": 2.8, "entropy_at_298_K_J_per_mol_K": 228, "strongest_harmonic_infrared_bands_[cm⁻¹,km/mol]": [[469, 128]], "atoms_Å": "Al 0.000 0.000 0.000; Cl -0.807 1.243 1.553"}}, {"species": "Al", "name": "aluminium atom", "formula": "Al", "spin": "doublet", "⟨S²⟩_in_ωB97M-V": 0.751, "spins_tried": ["doublet", "quartet"], "in_PBE0-D3(BJ)": {"centre's_intrinsic_spin_population": 1.0, "dipole_moment_D": 0.0, "highest_filled_level_eV": -3.89, "orbital_gap_eV": 1.89, "zero_point_energy_kJ_per_mol": 0.0, "entropy_at_298_K_J_per_mol_K": 165, "atoms_Å": "Al 0.000 0.000 0.000"}}, {"species": "Cl", "name": "chlorine atom", "formula": "Cl", "smiles": "[Cl]", "spin": "doublet", "⟨S²⟩_in_ωB97M-V": 0.752}], "run_times": ["search over shapes, conformers and spins, with the learned potential OrbMol-v2 (2 atoms): 13 s on 4 vCPUs (AMD EPYC).", "PBE0-D3(BJ) relaxations and vibrations, in the DFT code, 3 runs (1 to 2 atoms): 5 to 10 s each on 4 vCPUs (AMD EPYC, Intel Xeon).", "single points in four functionals, with PBE0's charges and bond orders, in the DFT code, 3 runs (1 to 2 atoms): 7 to 11 s each on 4 vCPUs (AMD EPYC, Intel Xeon).", "CCSD(T) in a triple-zeta basis, and MP2 in a quadruple-zeta one, in the DFT code, 3 runs (1 to 2 atoms): 4 s each on 4 vCPUs (AMD EPYC).", "PBE0-D3(BJ) single points of the two unrelaxed fragments, in the DFT code (1 atoms): 4 s on 4 vCPUs (AMD EPYC)."]}